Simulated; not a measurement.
{"formula": "ZnBeSi2N4", "space_group": "I-4", "property": "Bader charges", "method": {"name": "r²SCAN, with Bader's analysis of the density", "program": "our DFT code", "known_error": "In our tests on over 100 crystals, our DFT code's and VASP's mean charges of an element differed by 0.01 e in the median, and by about 0.3 e at most, in perchlorates, where our DFT code's match a calculation with all the electrons."}, "notes": ["A Bader charge is not an oxidation state: in a salt it's usually smaller, and in an alloy it also counts how the atoms share the space.", "Our own script averages the atoms' charges, and gives any maximum of the density on a bond between two like atoms of a non-metal or metalloid to those atoms.", "The remaining notes are on the crystal's structure and ground state.", "The gap in r²SCAN is typically 20 to 30% too narrow, by our tests."], "values": {"mean_charges_e": {"Zn": 1.11, "Be": 1.73, "Si": 3.16, "N": -2.29}, "mean_basin_volumes_Å3": {"Zn": 9.6, "Be": 1.7, "Si": 3.2, "N": 14.1}}, "structure": {"cell": {"a": 4.24, "c": 8.256}, "sites": [["Zn", "2a", 0, 0, 0], ["Be", "2c", 0, 0.5, 0.25], ["Si", "2b", 0, 0, 0.5], ["Si", "2d", 0, 0.5, 0.75], ["N", "8g", 0.219, 0.2311, 0.6336]], "relaxed_in": "r²SCAN", "starting_structure": "a calculated one from the Open Quantum Materials Database"}, "ground_state": {"method": "r²SCAN", "program": "our DFT code", "energy_above_hull_meV_per_atom": 51, "magnetic_order": "none"}, "run_times": {"this_property": ["Our DFT code, r²SCAN single point with Bader charges (8 atoms, 600 k-points): 14 s on 4 vCPUs (AMD EPYC)."]}}